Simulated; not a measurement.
{"what": "the Al 2p and O 1s XPS lines at a defect", "defect": "a vacancy of O", "place": "4.3 Å into the amorphous Al₂O₃ from interface 1, amorphous InGaZnO₄ under amorphous Al₂O₃", "stack": "amorphous Al₂O₃ on amorphous InGaZnO₄", "series": ["XPS lines: the O vacancy in a stack of amorphous Al₂O₃ on amorphous InGaZnO₄, by its depth at interface 1, amorphous InGaZnO₄ under amorphous Al₂O₃"], "model": "The clean cell has 270 atoms and is 11.0 × 11.0 Å in the plane. It repeats 14 Å of amorphous InGaZnO₄ and 11 Å of amorphous Al₂O₃, with no vacuum. The periodic stack has 14 Å of amorphous InGaZnO₄ and 11 Å of amorphous Al₂O₃, with two abrupt interfaces and no hydrogen. Both glasses were melted and quenched together, with walls to keep their cations from mixing, on the learned potential NEP89, and then annealed on the learned potential PET-MAD, while a restraint kept the layers from polarising along the normal. This one was chosen from 8 that r²SCAN relaxed, by their energies, gaps, built-in fields and odd coordinations. r²SCAN aged it by keeping whichever of 630 local disturbances lowered it, and relaxed its atoms and its period at a fixed area. The disorder of so small a cell leaves a built-in field of about 0.4 V/nm in the amorphous InGaZnO₄, in r²SCAN. It is one model of many possible local structures.", "method": "XPS binding energies by ΔSCF in VASP 6.6.1, with plane waves to 420 eV and PAW potentials, in the screened hybrid HSE06, the meta-GGA r²SCAN and the GGA PBEsol, each self-consistent. A binding energy is the total energy with one core electron taken from one atom, less the ground state's, with the atoms held. The valence electrons relax about the hole. The hole is spherical and has no spin, and the other core electrons are frozen, so there are no multiplets, spin–orbit splittings, satellites or widths. The structures were relaxed beforehand in our DFT code's HSE06. The runs have the one k-point (¼, ¼, ¼). The electron leaves the cell, and the hole's periodic images are removed by this study's own solution of Komsa and Pasquarello's model, with the layers' calculated optical permittivities. That leaves a lone hole at its nearest interface, with the thick layer on each side going on for ever, and with any layer of under 8.5 Å between them as it is. No layer has free carriers. The defect has the lowest form that a search found near its site, from starts that were built by rule or proposed by learned potentials. It's named as it was built, and its bonds show what it became. Only a few of the added and near atoms have a hole. Most near ones were picked for a bond to an added atom or for the largest change of their potential in our DFT code, so they aren't typical. Each charge has the spin that a search for lower electronic states found in our DFT code, and keeps it with the hole. Of the charges that stayed at the defect, those given are up to three that HSE06 has lowest as the Fermi level crosses the upper half of the gap of amorphous InGaZnO₄, with the one at its top, and the neutral one of a bare O vacancy. None under −4 was tried, and those over +4 only for some impurities and added protons. The defect's own images are removed by that model too, with static permittivities, and its cell is lined up with the clean stack at the far atoms. The PAW files are Al_GW, Ga_d, In_d, O and Zn. VASP's warning from BRMIX comes once, as a charged cell's run starts from neutral atoms' densities, and is harmless there. Where mixing didn't settle, a run went on by direct minimisation, and any error from FEXCP is that first try's.", "known_errors": "Against measurements, this study's HSE06 values (r²SCAN's at metals) were off on average by 0.32 eV (28.4%) in 55 shifts of atoms at interfaces or defects (with the right sign in 50 of the 51 of 0.3 eV or more), 0.33 eV (12.1%) in 16 shifts between layers (with the right sign in 16 of the 16 of 0.3 eV or more) and 0.42 eV (42% of a typical shift of 1 eV) in 38 lines counted from another element's or from a metal's Fermi level. Our marks are 25% with nine right signs in ten for each of the first two groups, and 0.5 eV for the third. By those, the first misses. Without GeO₂'s values, whose miss led us to change Ge's PAW file, the first group was 0.29 eV (26.6%) off, and the first misses. 49 more measured values have no calculated one. A measured peak's assignment to a bonding is itself often inferred, and some were measured on another shell, as Ga's and Ge's 3d. Of the shifts in the first two groups, O's 12 were 0.50 eV (32.1%) off. As a test of the frozen core, HSE06's shifts between gas molecules were set against all-electron ΔSCF in PySCF: Al 2p was, on average over 2 shifts, 0.15 eV (12%) off; O 1s was, on average over 15 shifts, 0.02 eV (1%) off. In r²SCAN, a cell of twice the area moved six shifts in three clean stacks by up to 0.04 eV (4% of a shift of 1 eV), and a 4 × 4 mesh of k-points by up to 0.01. A shift between two layers includes this model's interface dipole. Its error can only be judged from the band offsets, which have the functional's own error too. In our DFT code's HSE06 its barrier for holes from amorphous InGaZnO₄ into amorphous Al₂O₃, as a mean over its interfaces, is 1.21 eV (127%) under one laboratory's measurement, and has the opposite sign, so which side's band edge is the higher is probably wrong here. Over this study's defects the size checks average 0.02, 0.03 and 0.07 eV at charges 0, ±1 and ±2 (about 9, 3 and 6% of the initial-state changes), though far-reaching forms have none. At ±3 and ±4, where few have one, the correction for the defect's images averages 0.4 eV (25%). No higher charge has one, so those are the least sure. ", "notes": ["With the defect in charge +2, 9 bonds beyond the defect's own atoms have formed or broken, so the changes include a rearrangement of the stack.", "In a cell of twice the area, charge 0 didn't stay at the defect or gave no result, so it may be bound only by the small cell.", "No value is given where the ground state's electrons don't lie as in the state that was relaxed. That is so in r²SCAN and PBEsol for Al156 in charge 0 and O239 in charge 0."], "conventions": "A shift is positive where the binding energy is higher, and counts from a layer's mean line in the clean stack: Al 2p and O 1s from that of the amorphous Al₂O₃ and O 1s from that of the amorphous InGaZnO₄. A mean line is that of the layer's regular inner atoms, with their mean initial state and the mean screening of up to three of them. A shift's initial-state part is that of the core's Kohn–Sham level in the ground state, and its final-state part is the rest, which comes from how the hole is screened. Where both layers have an element, each atom's shift counts from the layer in which it lies. No shift between the two layers is given, since this model's interface dipole is probably far from a real stack's. Each binding energy is calculated as a difference from the same line in a gas, and put on an absolute scale by the measured Al 2p at 79.33 eV in Al(C₅H₇O₂)₃ (as given in Schaaf, Lawrence Berkeley Laboratory preprint LBL-4176, 1975, on an old scale that is probably about 0.2 eV low) and O 1s at 539.9 eV in H₂O (as given in Huang, J. Chem. Theory Comput., 20, 7990, 2024). A shift uses no measured value. The valence edge of amorphous InGaZnO₄ is its bulk's, at the layer's middle in the clean stack, in each functional's own bands, and a crystal's includes spin–orbit coupling. Its distance from this cell's last filled level is our DFT code's, with r²SCAN's for PBEsol. A measurement from the Fermi level is higher by that level's height over the edge. An IAO charge is an atom's charge in our DFT code's intrinsic atomic orbitals, in HSE06, without the hole. Atoms keep their numbers in the clean stack. A depth counts from the plane that divides two layers, which an interface's own atoms can lie on either side of. Interface 1 is amorphous InGaZnO₄ under amorphous Al₂O₃. Interface 2 is amorphous InGaZnO₄ over amorphous Al₂O₃. Added atoms follow the last. A change is an atom's binding energy with the defect, less its own in the clean stack. Places in Å count from the defect's centre, with z across the layers. A size check is what a cell of twice the area, relaxed again, would add to a line's initial-state part, going by the potential at that atom in our DFT code's HSE06. The values don't include it.", "mean_lines_of_the_clean_stack": [{"line": "O 1s", "layer": "amorphous InGaZnO₄", "inner_atoms": 45, "of_which_a_hole_counts_in_the_mean": 3, "shift_eV": "the zero", "O 1s binding energy from the valence edge of amorphous InGaZnO₄, eV": {"HSE06": 527.74, "r²SCAN": 528.57, "PBEsol": 528.93}, "standard_deviation_of_their_initial_state_shifts_in_PBEsol_eV": 0.34, "slope_of_the_layer's_initial_state_shifts_along_z_in_PBEsol_eV_per_nm": -0.08, "part of the line that is screening by the other layers, in the continuum model, eV": 0.02}, {"line": "Al 2p", "layer": "amorphous Al₂O₃", "inner_atoms": 25, "of_which_a_hole_counts_in_the_mean": 3, "shift_eV": "the zero", "Al 2p binding energy on a scale that puts the mean O 1s line of the amorphous Al₂O₃ at 531 eV, eV": {"HSE06": 74.56, "r²SCAN": 74.51, "PBEsol": 74.42}, "standard_deviation_of_their_initial_state_shifts_in_PBEsol_eV": 0.38, "slope_of_the_layer's_initial_state_shifts_along_z_in_PBEsol_eV_per_nm": 0.22, "part of the line that is screening by the other layers, in the continuum model, eV": -0.04}, {"line": "O 1s", "layer": "amorphous Al₂O₃", "inner_atoms": 40, "of_which_a_hole_counts_in_the_mean": 3, "shift_eV": "the zero", "standard_deviation_of_their_initial_state_shifts_in_PBEsol_eV": 0.42, "slope_of_the_layer's_initial_state_shifts_along_z_in_PBEsol_eV_per_nm": 0.22, "part of the line that is screening by the other layers, in the continuum model, eV": -0.05}], "the_same_atoms_in_the_clean_stack": [{"atom": "Al156", "place": "5.0 Å into the amorphous Al₂O₃ from interface 1", "bonds_angstrom": {"O212": 1.791, "O239": 1.827, "O196": 1.861, "O228": 1.9, "O79": 2.021, "O210": 2.079}, "iao_charge": 1.3, "Al 2p shift, eV": {"HSE06": -0.46, "r²SCAN": -0.44, "PBEsol": -0.46}, "parts_of_PBEsol's_shift_eV": {"initial_state": -0.4, "final_state": -0.06}}, {"atom": "O239", "place": "4.7 Å into the amorphous Al₂O₃ from interface 1", "bonds_angstrom": {"Al189": 1.782, "Al176": 1.792, "Al156": 1.827}, "bond_angles_degrees": [96, 104, 158], "iao_charge": -0.93, "O 1s shift, eV": {"HSE06": -0.96, "r²SCAN": -0.95, "PBEsol": -0.9}, "parts_of_PBEsol's_shift_eV": {"initial_state": -1.01, "final_state": 0.11}}], "with_the_defect": [{"charge": "+2", "net_spin_moment_mu_B": 0, "Fermi levels at which our DFT code's HSE06 has it lowest of the charges that stayed at the defect, in eV over the valence edge of amorphous InGaZnO₄ where that layer comes nearest, in a gap of 2.62 eV": [0.0, 2.62], "place": "4.3 Å into the amorphous Al₂O₃ from interface 1", "new_bonds_angstrom": {"In25–O264": 2.33, "In39–O117": 2.43, "Zn44–O104": 2.13, "Al192–O216": 1.92}, "broken_bonds_angstrom": {"In25–O229": 3.86, "In39–O72": 2.95, "Zn44–O264": 2.72, "O82–Al171": 2.54, "O98–Al192": 2.34, "Al192–O260": 2.4}, "atoms_with_a_hole": [{"atom": "Al156", "which": "2.1 Å from the defect's centre", "place": "5.1 Å into the amorphous Al₂O₃ from interface 1", "bonds_angstrom": {"O212": 1.754, "O196": 1.77, "O239": 1.808, "O79": 1.876, "O210": 2.06}, "iao_charge": 1.32, "Al 2p shift, eV": {"HSE06": 0.58, "r²SCAN": 0.56, "PBEsol": 0.5}, "parts_of_PBEsol's_shift_eV": {"initial_state": 0.54, "final_state": -0.04}, "change_eV": {"HSE06": 1.05, "r²SCAN": 1.0, "PBEsol": 0.96}, "parts_of_PBEsol's_change_eV": {"initial_state": 0.94, "final_state": 0.02}, "size_check_eV": 0.06}, {"atom": "O239", "which": "2.1 Å from the defect's centre", "place": "4.7 Å into the amorphous Al₂O₃ from interface 1", "bonds_angstrom": {"Al176": 1.775, "Al156": 1.808, "Al189": 1.984}, "bond_angles_degrees": [88, 133, 134], "iao_charge": -0.89, "O 1s shift, eV": {"HSE06": 0.41, "r²SCAN": 0.4, "PBEsol": 0.34}, "parts_of_PBEsol's_shift_eV": {"initial_state": 0.45, "final_state": -0.11}, "change_eV": {"HSE06": 1.37, "r²SCAN": 1.34, "PBEsol": 1.24}, "parts_of_PBEsol's_change_eV": {"initial_state": 1.46, "final_state": -0.22}, "size_check_eV": 0.06}], "near_atoms_angstrom": {"Al188": [0.67, -1.84, 0.15], "O229": [0.29, -1.26, -1.5], "Al156": [-0.97, 1.61, 0.84], "O239": [0.75, 1.89, 0.36], "Al171": [-0.8, -0.04, -1.99], "O210": [-1.31, 1.5, -1.19], "Al176": [2.17, 0.84, 0.28], "O221": [2.28, -0.84, -0.27], "O205": [-2.29, -0.7, -1.15], "O107": [1.12, -1.55, 1.93], "O212": [-0.53, 1.1, 2.45], "O220": [-0.94, -2.74, 0.28], "O82": [1.5, 0.83, -2.65], "O79": [-2.8, 1.2, 0.9], "Al172": [2.06, -0.94, -2.34], "Al154": [-3.09, 0.86, -0.81], "O223": [2.68, 0.78, 1.98]}, "PBEsol's initial-state changes of the near atoms' lines, with no hole, eV": {"Al188 2p": 0.71, "O229 1s": 0.41, "Al156 2p": 0.94, "O239 1s": 1.46, "Al171 2p": 0.56, "O210 1s": 0.95, "Al176 2p": 0.52, "O221 1s": 0.76, "O205 1s": 0.93, "O107 1s": 0.92, "O212 1s": 0.82, "O220 1s": 0.62, "O82 1s": 0.1, "O79 1s": 0.69, "Al172 2p": 0.65, "Al154 2p": 0.81, "O223 1s": 0.83}}, {"charge": "0", "net_spin_moment_mu_B": 0, "Fermi levels at which our DFT code's HSE06 has it lowest of the charges that stayed at the defect, in eV over the valence edge of amorphous InGaZnO₄ where that layer comes nearest, in a gap of 2.62 eV": "none", "place": "4.3 Å into the amorphous Al₂O₃ from interface 1", "atoms_with_a_hole": [{"atom": "Al156", "which": "1.9 Å from the defect's centre", "place": "5.0 Å into the amorphous Al₂O₃ from interface 1", "bonds_angstrom": {"O212": 1.789, "O239": 1.815, "O196": 1.865, "O79": 2.009, "O210": 2.045}, "iao_charge": 1.15, "Al 2p shift, eV": {"HSE06": -0.99}, "change_eV": {"HSE06": -0.53}}, {"atom": "O239", "which": "2.3 Å from the defect's centre", "place": "4.7 Å into the amorphous Al₂O₃ from interface 1", "bonds_angstrom": {"Al176": 1.774, "Al156": 1.815, "Al189": 1.831}, "bond_angles_degrees": [96, 110, 152], "iao_charge": -0.91, "O 1s shift, eV": {"HSE06": -1.04}, "change_eV": {"HSE06": -0.08}}], "near_atoms_angstrom": {"Al188": [0.51, -1.63, 0.14], "Al156": [-0.88, 1.48, 0.71], "Al171": [-0.49, 0.05, -1.82], "Al176": [1.93, 0.8, 0.15], "O239": [0.78, 2.14, 0.37], "O221": [2.2, -0.9, -0.42], "O210": [-1.38, 1.59, -1.27], "O229": [0.21, -1.64, -2.04], "O205": [-2.25, -0.72, -1.26], "O107": [1.11, -1.56, 1.95], "O212": [-0.55, 1.16, 2.44], "O82": [1.37, 0.76, -2.4], "O220": [-1.01, -2.7, 0.25], "O79": [-2.87, 1.21, 0.84], "Al154": [-3.04, 0.78, -0.87], "O223": [2.6, 0.75, 1.86], "Al172": [2.09, -0.98, -2.41]}}], "agreement_of_the_functionals_on_the_changes": {"margin": 0.1, "all methods": {"on_each_atom's_sign": {"agree": 2, "disagree": 0}, "on_each_pair's_order": {"agree": 1, "disagree": 0}}, "r²SCAN against HSE06": {"on_each_atom's_sign": {"agree": 2, "disagree": 0}, "on_each_pair's_order": {"agree": 1, "disagree": 0}, "mean_difference": -0.04, "mean_absolute_difference_as_percent_of_the_mean_size": 3.3, "mean_absolute_difference_in_changes_between_atoms_as_percent_of_their_mean_size": 6.3}, "PBEsol against HSE06": {"on_each_atom's_sign": {"agree": 2, "disagree": 0}, "on_each_pair's_order": {"agree": 1, "disagree": 0}, "mean_difference": -0.11, "mean_absolute_difference_as_percent_of_the_mean_size": 9.1, "mean_absolute_difference_in_changes_between_atoms_as_percent_of_their_mean_size": 12.5}}, "median minutes for one hole on 32 CPUs, with each functional starting from the last one's orbitals": {"PBEsol": 5.9, "r²SCAN": 4.6, "HSE06": 55.2}, "run_times": ["single points of the ground state in VASP, in PBEsol, then r²SCAN, then HSE06, 3 runs (269 to 270 atoms): 5,286 to 6,419 s each on 32 vCPUs (AMD EPYC, Intel Xeon).", "single points with a core hole in VASP, in PBEsol, then r²SCAN, then HSE06, 15 runs (269 to 270 atoms): 3,069 to 8,145 s each on 32 vCPUs (AMD EPYC, Intel Xeon)."]}